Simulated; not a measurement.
{"film": "amorphous Ga–Zn oxide (Ga:Zn = 1:5)", "defect": "a doubly ionised oxygen vacancy", "series": "Oxygen vacancies in whole cells of amorphous In–Ga–Zn oxides, from film to film", "method": "Plane-wave PAW DFT in our DFT code, at the one k-point (¼, ¼, ¼) and at the film's own fixed lattice. r²SCAN found the structures, with the middle of a smooth cutoff at 330 eV in the searches and then at 540 eV. HSE06, DD-PBE0 and HISS are single points at those structures, at 510 eV. DD-PBE0 has 1/ε∞ = 0.288 of exact exchange, by the film's calculated ε∞, and HISS is a double range-separated hybrid. An even number of electrons was relaxed without spin, and then tested for a lower magnetic state in r²SCAN, but not in the hybrids. \"HSE06, relaxed\" has each structure converged again in HSE06. The search alone was at the k-point (½, ½, ½). A site is named by the metals about its O in the perfect film. A vacancy's site is the O's place that is left over when all O are matched to those by the least movement. The vacancy was relaxed at every O, and again with each near O halfway into it. Further starts came from a learned potential, which relaxed nine hard shakes at every O, and annealed the 16 lowest sites for 16 ps at up to 900 K. The neutral vacancy was relaxed at every O and about the lowest ionised forms, with metals drawn together, but had no anneal of its own, which may raise the level. A neutral form counts only if it keeps its electrons, though one that gives them to the conduction band may lie lower. A minimum or a hop wasn't kept if its atoms that move over 0.5 Å (16 or more, for a neutral form) form a chain across the cell, and so join their own images. A glass can relax for good when it's disturbed. So at low or limiting minima the defect was undone and the film relaxed, and any gain of over 0.05 eV was added back there, and at each minimum that is nearer to that film than to the first. That test can miss a gain, so a low site may still owe some of its depth to one. It can also find a gain that a form hadn't taken, which puts that form too high. A vacancy's O was put back in its own place and in other holes, 24 of them for the lowest sites. A minimum's chain across the cell was counted from the first film. But once the search had ended, up to two refused minima of charge +2 were tested further, if they lay over 0.05 eV under the lowest and had no chain as counted from a film that had relaxed for good. Each was kept if it stayed that low after more tests for a gain, and also after allowing for its change against plain vacancies in a cell four times as large. A gain that those tests found was also added back at any kept minimum that is nearer to its film than to every earlier one. The table's energies are r²SCAN single points at 540 eV on the search's structures. An O's lowest minimum may also be one that the search for hops came upon, and the low sites were searched hardest. The cell's lowest were relaxed again at 540 eV. A linear fit of ours, of the hybrids' energies to interatomic distances, then picked any further minima of charge +2 that a hybrid might put under the lowest, and up to three of those were converged too. One was passed over if it lay in another relaxed film, or if its own or a neighbour's undoing showed a gain in r²SCAN, or by that fit one of over half its depth in a hybrid. No value is the fit's. A formation energy has the Fermi level at the same method's conduction edge, with the atoms at rest, counts O from ½O₂ and H from ½H₂, and has Kumagai and Oba's correction for a charge's images, as the mean over the cell's converged structures at that charge. The level is the Fermi level at which the lowest forms that were found at the two charges tie, wherever they lie in the cell. It's counted from that edge, so one in the gap is negative. Lengths, charges and harmonic wavenumbers are r²SCAN's. In, Ga and Zn count as bonded to O within 2.65, 2.35 and 2.5 Å, and to H within 2.45, 2.2 and 2.25. A bond to O is broken or made if it passes that by 0.15 Å on both sides.", "film's_making": "The film is modelled by 7 cubic, periodic and stoichiometric cells of 150 atoms, with no surface and no hydrogen of their own. A learned potential cooled each from a melt, at 30 K/ps from 1,900 to 700 K, at no pressure. Most compositions were cooled more slowly, but those like this one then tend to crystallise. 1 more of this film's cells was dropped for beginning to crystallise. r²SCAN relaxed the cells to zero pressure, though a cube keeps a shear stress of about 1 GPa, and aged them: it put a vacancy (neutral, and +2) or a proton at each O, or a hydride beside each metal atom, relaxed, undid that and relaxed again, and kept any form that was over 0.04 eV lower with no O–O or metal–metal bond. A wider search can still find lower ones. A sputtered or ALD film isn't made so, and its structure may differ.", "known_errors": "In six cells of different compositions, r²SCAN's search for the ionised vacancy went on with more starts at every O, about 65% more hops and a longer anneal at 1,000 K, which lowered the lowest site in two, by 0.05 and 0.15 eV (2 and 10% of the long-range barrier). None of those cells was of lowered density. A minimum that is nearer to several relaxed films than to the first takes the greatest of their gains, which may be too much. At the search's own sites every method takes r²SCAN's gain, which the lowest has in about a third of the cells. Some of a site's depth in a hybrid may be a gain of the film's that r²SCAN lacks. The remaining tests were of defects at single sites in such films. Forms in five compositions were relaxed again in cells eight times as large, in r²SCAN at the lower cutoff and with no new search. Some bare vacancies then gave their electrons to the band, and fell by 0.4 to 1.5 eV (30% of r²SCAN's gap or more), so the small cell can hold forms that a film wouldn't. They were all three neutral ones whose filled level lay within 0.3 eV of the conduction edge, three of 13 from there to 0.7, and seven of nine at +1 within 0.6, but none of 13 deeper forms. With electrons kept at the defect, 39 levels moved by 0.05 eV (root mean square; 4% of that gap), and 81 formation energies by 0.06, but 20 others, in which more than five atoms move over 0.5 Å, by 0.18 (15%). At the same structures, 16 r²SCAN levels differed in VASP by 0.04 eV, and 40 formation energies by 0.07 (root mean squares; 3 and 5% of the gap). From each method's conduction edge, 29 levels lay on average 0.57 eV higher in r²SCAN than in the RPA with G₀W₀'s edge, and 0.40 higher in HSE06 (19 and 14% of G₀W₀'s gap). DD-PBE0's and HISS's differed from the RPA's by 2 and 5% of it (root mean squares), though their gaps are 17% wider.", "lab_check": "We found no measured thermodynamic level or formation energy of this defect in an amorphous film, so those and their trends with composition are unchecked. In crystalline ZnO, each method makes the vacancy deep, with no stable +1 charge, as is observed. Its filled level's depth there was 32% (1.0 eV) less than its absorption peak's energy in HSE06, which misses our bar of 0.8 eV, and 9 to 11% less in DD-PBE0 and HISS. With no bar set, 53 neutral vacancies' filled levels in amorphous InGaZnO₄ were compared with the mean optical depths of states in two sorts of transistor, which were put down to vacancies only by comparison with DFT. On average HSE06's were 17 and 31% too shallow, DD-PBE0's 36 and 13% too deep, and HISS's within 15%. HSE06's gap of amorphous InGaZnO₄ is 21% under measured ones, and DD-PBE0's and HISS's are 8 to 9% over.", "cell": {"name": "cell 2", "atoms": "Ga12 Zn60 O78", "side_Å": 12.43, "film's_density_g/cm³": 5.27, "defects_per_cm³": "5e+20"}, "cell's_gap_eV": {"HSE06": 2.49, "DD-PBE0": 3.56, "HISS": 3.38, "HSE06, relaxed": 2.52}, "lowest_at_charge_+2": [{"its_metals_in_the_perfect_film_(and_how_many_O_each_has)": "Ga at 1.83 Å (4 O), Zn at 1.93 Å (4 O), Zn at 1.98 Å (4 O)", "film's_change": {"furthest_move": "Ga by 1.50 Å", "move_over_0.5_Å": "2 Ga, 8 Zn and 5 O", "bonds_broken": "1 Ga–O and 5 Zn–O", "bonds_made": "2 Ga–O and 5 Zn–O"}, "atoms_within_3.5_Å_xyz": "Zn -2.19 -1.53 0.48; O -0.18 0.33 -2.70; Zn -2.05 0.61 -1.82; Zn 2.98 -0.69 -0.66; O 1.74 2.50 -0.80; Zn 1.61 1.36 -2.41; O -1.71 -1.44 2.30; O 3.08 0.42 0.81; O -3.22 -0.24 -0.39; Ga 2.39 2.10 0.94; O 1.18 2.29 2.30; O -2.34 1.52 2.06"}, {"its_metals_in_the_perfect_film_(and_how_many_O_each_has)": "Ga at 1.83 Å (4 O), Zn at 1.93 Å (4 O), Zn at 1.98 Å (4 O)", "film's_change": {"furthest_move": "Ga by 1.43 Å", "move_over_0.5_Å": "2 Ga, 5 Zn and 3 O", "bonds_broken": "1 Ga–O and 3 Zn–O", "bonds_made": "2 Ga–O and 3 Zn–O"}}], "lowest_at_charge_0,_from_198_starts": [{"site": "O 107 (Zn3)", "trapped_electrons": {"closest_of_those_metals": "Zn–Zn at 2.32 Å, against 3.25 in the perfect film"}, "film's_change": {"furthest_move": "Zn by 2.03 Å", "move_over_0.5_Å": "4 Zn, 3 O and 1 Ga", "bonds_broken": "7 Zn–O", "bonds_made": "7 Zn–O"}, "atoms_within_3.5_Å_xyz": "Zn -1.11 -1.33 0.27; Zn 0.04 -0.31 2.00; O -1.49 -0.40 -1.60; Zn 2.61 0.12 -1.06; Ga -0.16 -0.03 -2.88; O 1.46 0.70 -2.45; O 1.55 0.85 2.60; O -0.90 -3.00 -0.77; O -1.41 1.17 2.71; O -3.14 -0.90 0.57; O 2.54 -1.76 -1.25; Zn 0.87 -2.76 -1.65; Zn -2.90 0.79 1.56; Zn -3.19 0.26 -1.12; O 3.07 1.52 0.10", "notes": ["Here or in a minimum beside it the film itself has relaxed for good, for which 0.25 eV, from the search, was added to every method's energy."]}, {"site": "O 107 (Zn3)", "trapped_electrons": {"closest_of_those_metals": "Zn–Zn at 2.30 Å, against 3.25 in the perfect film"}, "film's_change": {"furthest_move": "Zn by 1.99 Å", "move_over_0.5_Å": "3 Zn", "bonds_broken": "2 Zn–O", "bonds_made": "3 Zn–O"}, "formation_energy_eV": {"HSE06": 2.7, "DD-PBE0": 2.75, "HISS": 3.03, "HSE06, relaxed": 2.69}}], "methods_agree_on_its_sign": false, "notes": ["The defect was undone at 50 minima of charge +2, and gains of up to 0.56 eV were added back at 44 of all 639."], "run_times": ["rough r²SCAN relaxations of a search, in our DFT code, 102 runs (149 to 150 atoms): 48 to 2,210 s each on 4 vCPUs (AMD EPYC, Intel Xeon).", "relaxations with a learned potential, and not DFT, 2 runs (149 atoms): 50 to 62 s each on one shared H100.", "anneals by molecular dynamics, and relaxations with a learned potential, and not DFT, 2 runs (149 atoms): 345 to 396 s each on one shared H100.", "r²SCAN single points at the search's sites, with the search for lower states, in our DFT code, 6 runs (149 atoms): 27 to 97 s each on one H100.", "r²SCAN relaxation and single point, in our DFT code, 7 runs (149 to 150 atoms): 147 to 545 s each on 8 vCPUs (AMD EPYC, Intel Xeon).", "single points in HSE06, DD-PBE0, HISS, with the search for lower states, in our DFT code, 18 runs (149 to 150 atoms): 36 to 57 s each on one H100.", "HSE06 relaxation and single point, in our DFT code, 7 runs (149 to 150 atoms): 19 to 25 s each on one H100.", "single points in r²SCAN, HSE06, DD-PBE0, HISS, with the search for lower states, in our DFT code (150 atoms): 101 s on one H100.", "single points in HSE06, with the search for lower states, in our DFT code (150 atoms): 35 s on one H100.", "the whole cell's rough r²SCAN force constants, by finite differences, in our DFT code, 15 runs (149 atoms): 96 to 136 s each on one H100.", "r²SCAN saddle search and single point, in our DFT code, 11 runs (149 atoms): 150 to 1,163 s each on 8 vCPUs (AMD EPYC, Intel Xeon).", "HSE06 saddle search and single point, in our DFT code, 9 runs (149 atoms): 21 to 32 s each on one H100.", "the molecule O₂ in each method, in our DFT code (2 atoms): 270 s on 8 vCPUs (AMD EPYC)."]}